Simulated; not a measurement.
{"formula": "Sr3Al2P4", "space_group": "C2/c", "property": "point defect", "of": {"defect": "interstitial Sr"}, "method": {"name": "HSE06 supercell at one k-point, with the atoms held where r²SCAN left them after a search in PBEsol, and corrected for its size", "program": "VASP 6.6.1, with our DFT code for the band gap and the permittivities, and pydefect 0.10.1 for the correction", "known_error": "This sort of defect wasn't checked systematically, but donors' levels deeper than 0.1 eV were 0.3 eV from measured ones on average, and anion vacancies' 0.5 eV."}, "notes": ["Charges from +2 to −2 were calculated, in a supercell of 54 atoms whose images lie 10.2 Å apart. There, at one mean-value k-point, away from Γ, VASP relaxed twelve defect structures with PBEsol, and then, with r²SCAN, the best at each charge that the defect held. A relaxation stops, often at its first step in the second functional, once it is predicted to gain under 4 meV more in the first or 8 meV in the second, and that gain is counted. One that runs out of steps may have up to 50 meV left. The size correction (after Kumagai and Oba) uses a static permittivity of 13.3 to 17.2 by axis.", "Each charge's spin was chosen at a k-point that splits degenerate levels, and in PBEsol unless another came close there, so a higher one may be the true one. Only its likeliest places were calculated, so a lower one may have been missed. Only the nearest neighbours are listed, so longer bonds may be left out.", "The remaining notes are on the crystal's structure and ground state.", "The gap in r²SCAN is typically 20 to 30% too narrow, by our tests."], "caution": "Some of these results are doubtful; see the notes after them.", "values": {"host_band_gap_eV": 1.98, "stable_charges": null, "transition_levels": [{"charges": "+2/0", "above_valence_band_eV": null, "below_conduction_band_eV": null}]}, "structure": {"cell": {"a": 13.199, "b": 10.184, "c": 6.682, "beta": 91.21}, "sites": [["Sr", "4e", 0, 0.0983, 0.25], ["Sr", "8f", 0.1226, 0.3692, 0.5427], ["Al", "8f", 0.2051, 0.1231, 0.9197], ["P", "8f", 0.1186, 0.3225, 0.0237], ["P", "8f", 0.1608, 0.0789, 0.5789]], "relaxed_in": "r²SCAN", "starting_structure": "a calculated one from the Materials Project"}, "ground_state": {"method": "r²SCAN", "program": "our DFT code", "energy_above_hull_meV_per_atom": 0, "magnetic_order": "none"}, "notes_on_the_results": {"notes": ["VASP then ran HSE06 on three of the defect's structures and on the perfect cell, with the atoms held. Those are the states that were stable in r²SCAN or might become so, and the hybrid hasn't tested any other charge. The valence-band top is the perfect cell's highest level, moved by r²SCAN's step from its k-point to the true top, and the gap of 2.0 eV is HSE06's by our DFT code.", "The study in r²SCAN has these doubts. A separate search, for the crystal's doping limits, found this defect lower, with a formation energy at the valence-band top of 2.25 eV at a charge of +1. So which charges are stable isn't settled, nor is any level or energy that this undercuts. Whether a charge more negative than +1 is stable isn't known, since that turns on an energy that this method can't give. The hybrid ran only on its structures, so a level beside a charge of +2, +1 and 0 isn't settled here either.", "As the Fermi level rises through the gap, the defect's charge seems to go from +2 to 0. (+2/0) isn't settled: at a charge of +1, the search for a trapped electron found only one that has at most a quarter of its orbital on any one atom, and whose depth this method can't give. Such a carrier can still be a small polaron that one atom shares with its neighbours. By r²SCAN or r²SCAN+rVV10, with the self-interaction taken out, most that we examined had over two thirds of their orbital on seven atoms. The charge of 0 may not be stable at all, since the state at a charge of +1 may lie lower. No negative state was found to be stable in the gap (though the crossing (0/−1) lies only 0.17 eV inside the conduction band).", "Counting from the valence-band top, the study from r²SCAN's energies, in the same gap, has (+2/0) unsettled at 1.68 eV. Not all of that study's levels are settled.", "At a charge of +2, it has 4 P at 2.77 to 2.81 Å, 2 Al at 3.17 Å and 3 Sr at 3.17 to 3.37 Å. At a charge of 0, with two unpaired electrons and 37% of the atoms' spin on two Sr, it has 4 P at 2.83 to 2.87 Å, 2 Sr at 3.02 to 3.06 Å and 2 Al at 3.23 to 3.26 Å.", "At a charge of 0 a carrier has a wide orbital, which in so small a cell gains up to 0.10 eV too much by exchange with itself, so it may be bound that much less.", "These further numbers aren't settled. By HSE06's own states, at +2, 0 and −1, (+2/0) lies 0.32 eV below the conduction-band bottom. The energy of an electron in a wide orbital depends on the cell. At its one k-point, the perfect crystal's lowest empty level lies 0.34 eV above the conduction-band bottom, and the electron gains up to 0.10 eV by exchange with itself.", "The remaining notes are on the crystal's structure and ground state.", "Learned potentials relaxed some other structures of this formula and put them higher, and DFT didn't calculate them, so one may still be lower."]}, "run_times": {"this_property": ["Our DFT code, r²SCAN single point (18 atoms, 24 k-points): 9 s on 4 vCPUs (AMD EPYC).", "Our DFT code, HSE06 single point (18 atoms, 36 k-points): 84 s on 32 vCPUs (AMD EPYC).", "Our DFT code, r²SCAN single point with band energies (18 atoms, 50 k-points, bands at 4 k-points): 13 s on 4 vCPUs (AMD EPYC).", "Our DFT code, r²SCAN DFPT Γ-point phonons, permittivity and Born charges with their ground state (18 atoms, 32 k-points, further k-points of its own for the field's response): 81 s on 16 vCPUs (AMD EPYC).", "pydefect, finite-size charge corrections, 19 runs: 2 to 6 s each on 4 vCPUs (AMD EPYC), summing to 56 s.", "Its runs, timed or not, include those on the perfect crystal, and the semilocal search for the defect's structures."]}}